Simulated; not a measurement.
{"formula": "SrAlSi", "space_group": "P6_3/mmc", "property": "relaxed structure and formation energy", "method": {"name": "r²SCAN", "program": "dft", "known_error": "On alloys and other crystals with few anions or none in our tests, it missed measured formation enthalpies by 0.05 eV per atom and volumes by 1.5% on average. Its competing phases and elements may have used any of our builds. Put on one zero, their energies agreed within 0.13 meV per atom in nine of ten, but about one magnetic run in fifty ended in another state."}, "notes": ["A learned potential took the relaxation's first steps, and DFT finished it. No distortion of lower symmetry was looked for, except any that an order of spins or orbitals brings, so the crystal may be unstable against one.", "The hull is built from a list of measured and predicted phases of these elements, in the same method. Most of those were relaxed by a learned potential and then loosely by DFT, which in a few left the potential's cell as it was.", "The states at the Fermi level are averaged over about 0.1 eV.", "A label such as Sr1 counts that element's sites, in the structure's order.", "The formation energy is relative to fcc Sr (ferromagnetic in r²SCAN, unlike the real metal; the moments lower that metal by about 8 meV per Sr atom), fcc Al and diamond Si."], "caution": "Some of these results are doubtful; see the notes after them.", "values": {"formation_energy_eV_per_atom": -0.464, "energy_above_hull_meV_per_atom": 0, "cohesive_energy_eV_per_atom": 3.82, "band_gap_eV": 0.0, "states_at_fermi_level_per_eV_per_atom": 0.4, "unenhanced_sommerfeld_coefficient_mJ_per_K2_per_mol_of_atoms": 0.95, "density_g_per_cm3": 3.17, "volume_Å3_per_atom": 24.93, "magnetic_order": "none", "dimensions_of_bonding": 3, "is_polar": false, "nearest_neighbours_Å": {"Al–Si": 2.46, "Sr–Al": 3.38, "Sr–Si": 3.38}, "neighbours": {"Sr1": "6 Si at 3.38 Å and 6 Al at 3.47 Å", "Sr2": "6 Al (3 at 3.38 and 3 at 3.42 Å) and 6 Si (3 at 3.42 and 3 at 3.47 Å)", "Al1": "3 Si at 2.46 Å and 6 Sr at 3.42 Å", "Al2": "3 Si at 2.46 Å and 6 Sr (3 at 3.38 and 3 at 3.47 Å)", "Si1": "3 Al at 2.46 Å and 6 Sr at 3.42 Å", "Si2": "3 Al at 2.46 Å and 6 Sr (3 at 3.38 and 3 at 3.47 Å)"}, "lowest_mixture_of_other_formulas": [{"formula": "Sr3Al2Si2", "space_group": "Immm", "share_of_atoms": 0.583, "formation_energy_eV_per_atom": -0.483, "structure_is_from": "the Materials Project"}, {"formula": "SrAl2Si2", "space_group": "P-3m1", "share_of_atoms": 0.417, "formation_energy_eV_per_atom": -0.357, "structure_is_from": "the Materials Project"}], "energy_above_that_mixture_meV_per_atom": -33}, "measured": ["Measured on SrAlSi (phase not stated): Sommerfeld coefficient 1.8 mJ/(K²·mol of atoms).", "Measured on SrAlSi (phase not stated): band gap 0 eV (a metal, no gap)."], "structure": {"cell": {"a": 4.253, "c": 28.65}, "sites": [["Sr", "2a", 0, 0, 0], ["Sr", "4e", 0, 0, 0.1669], ["Al", "2c", "1/3", "2/3", 0.25], ["Al", "4f", "1/3", "2/3", 0.0858], ["Si", "2d", "1/3", "2/3", 0.75], ["Si", "4f", "1/3", "2/3", 0.5811]], "relaxed_in": "r²SCAN", "before_relaxation": {"source": "a guess, made by putting other elements into another crystal's structure, and relaxing or resizing it with learned potentials", "space_group": "P6_3/mmc", "cell": {"a": 4.249, "c": 28.509}, "sites": [["Sr", "2a", 0, 0, 0], ["Sr", "4e", 0, 0, 0.1668], ["Al", "2c", "1/3", "2/3", 0.25], ["Al", "4f", "1/3", "2/3", 0.0848], ["Si", "2d", "1/3", "2/3", 0.75], ["Si", "4f", "1/3", "2/3", 0.5825]]}}, "notes_on_the_results": {"notes": ["Another structure of this formula, one from the Materials Project in space group P-6m2, lies 2 meV per atom below the crystal, which counts as a tie, and has nearly the same volume.", "The relaxed crystal is itself among the listed phases, one built by analogy with a form of CaAlSi.", "No lower state came from starting with parallel or opposed spins. The first, coarse run had moments, which died in the relaxation."]}, "run_times": {"relaxation_and_ground_state": ["The learned potential PET-MAD, first guess at the structure, which DFT may not use (18 atoms): 15 s on 4 vCPUs (AMD EPYC).", "r²SCAN single point, 2 runs (18 atoms): 14 s (128 k-points, light settings) and 38 s (27 k-points, spin-polarised) on 4 vCPUs (Intel Xeon).", "r²SCAN single point, 8 runs: from 5 s (18 atoms, 288 k-points) to 62 s (36 atoms, 64 k-points, spin-polarised, light settings) on 16 vCPUs, summing to 2.6 min.", "r²SCAN relaxation, 2 runs (18 atoms, 162 k-points, spin-polarised, 4 steps): 18 to 32 s each on 16 vCPUs.", "r²SCAN single point with band energies (18 atoms, 162 k-points, bands at 78 k-points): 18 s on 16 vCPUs (Intel Xeon).", "Together these used 64 vCPU-minutes."]}}